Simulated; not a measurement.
{"formula": "BaAlF5", "space_group": "P2_12_12_1", "property": "elastic stiffness", "method": {"name": "r²SCAN, from the stresses under strains of about 1% with the atoms relaxed, at 0 K", "program": "dft", "known_error": "In our tests of r²SCAN on semiconductors and insulators without moments, the bulk modulus was typically 6% from the measured one (167 crystals), and the shear modulus 4%, mostly too high (57)."}, "notes": ["The constants are the independent ones, in Voigt's notation, with x along a and y in the plane of a and b.", "The first three moduli are a polycrystal's, as Hill's means of Reuss's and Voigt's bounds, and they give the sound speeds and the Debye temperature. The hydrostatic bulk modulus is a single crystal's, in the limit of zero pressure. The minimum conductivity is Cahill's estimate of what vibrations alone would carry in the same solid fully disordered, at high temperature, and isn't the crystal's.", "An elastically stable crystal can still have unstable vibrations.", "The remaining notes are on the crystal's structure and ground state.", "The gap of a halide in r²SCAN is typically 25 to 35% too narrow, by our tests."], "values": {"bulk_modulus_GPa": 46.5, "shear_modulus_GPa": 28.2, "young_modulus_GPa": 70.3, "poisson_ratio": 0.25, "elastically_stable": true, "elastic_constants_GPa": {"C11": 51.1, "C12": 39.6, "C13": 14.1, "C22": 85.6, "C23": 39.7, "C33": 133, "C44": 27.1, "C55": 26.2, "C66": 45.3}, "density_g_per_cm3": 4.59, "hydrostatic_bulk_modulus_GPa": 42.2, "bulk_modulus_bounds_GPa": [42.2, 50.7], "shear_modulus_bounds_GPa": [24.9, 31.5], "universal_anisotropy_index": 1.5, "bulk_over_shear_modulus": 1.65, "young_moduli_along_x_y_z_GPa": [32.6, 48.5, 114], "linear_compressibilities_along_x_y_z_per_TPa": [17.1, 1.31, 5.32], "longitudinal_sound_speed_km_per_s": 4.28, "transverse_sound_speed_km_per_s": 2.48, "mean_sound_speed_km_per_s": 2.75, "debye_temperature_K": 345, "minimum_lattice_thermal_conductivity_W_per_m_K": 0.91}, "measured": ["Measured: density 4.53 g/cm³ (α, orthorhombic, powder)."], "structure": {"cell": {"a": 4.873, "b": 5.625, "c": 13.695}, "sites": [["Ba", "4a", 0.2272, 0.1592, 0.3422], ["Al", "4a", 0.1787, 0.1492, 0.0841], ["F", "4a", 0.0269, 0.8444, 0.4988], ["F", "4a", 0.0495, 0.8999, 0.0197], ["F", "4a", 0.1074, 0.6492, 0.3318], ["F", "4a", 0.15, 0.0484, 0.667], ["F", "4a", 0.2008, 0.5954, 0.6483]], "relaxed_in": "r²SCAN", "starting_structure": "a measured one from the Crystallography Open Database"}, "ground_state": {"method": "r²SCAN", "program": "dft", "energy_above_hull_meV_per_atom": 0, "magnetic_order": "none"}, "run_times": {"this_property": ["r²SCAN relaxation in a fixed cell for the elastic constants, 2 runs (28 atoms, 60 k-points): 54 s (5 steps) and 86 s (6 steps) on 16 vCPUs (Intel Xeon).", "r²SCAN relaxation in a fixed cell for the elastic constants, 4 runs (28 atoms, 60 k-points): from 85 s (5 steps) to 4.1 min (6 steps) on 4 vCPUs, summing to 9.1 min.", "r²SCAN relaxation in a fixed cell for the elastic constants (28 atoms, 60 k-points, 2 steps): 5 s on one H100 GPU.", "Together these used 74 vCPU-minutes and 5 s of an H100."]}}